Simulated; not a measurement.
{"formula": "W2MoS6", "space_group": "P-6m2", "property": "relaxed structure and formation energy", "method": {"name": "r²SCAN+rVV10", "program": "our DFT code", "known_error": "On layered crystals in our tests, it missed measured formation enthalpies by 0.08 eV per atom and volumes by 1.9% on average. Its competing phases and elements may have used any of our builds. Put on one zero, their energies agreed within 0.13 meV per atom in nine of ten, but about one magnetic run in fifty ended in another state."}, "notes": ["A learned potential took the relaxation's first steps, and DFT finished it. No distortion of lower symmetry was looked for, except any that an order of spins or orbitals brings, so the crystal may be unstable against one.", "The values with spin–orbit coupling rest on a further run, with no atom moved. All the others leave it out. In our tests on six compounds, our DFT code and VASP differed by 0.01 eV per atom on average in the coupling's effect on the formation energy.", "The hull is built from a list of measured and predicted phases of these elements, in the same method. Most of those were relaxed by a learned potential and then loosely by DFT, which in a few left the potential's cell as it was.", "In our tests the cohesive energies of 22 transition metals missed by 0.4 eV per atom on average, and a compound carries its elements' errors in proportion.", "A label such as S1 counts that element's sites, in the structure's order.", "Through its 6 S, W shares edges with 6 W. Through its 6 S, Mo shares edges with 6 Mo.", "The formation energy is relative to bcc W, bcc Mo and orthorhombic S₈."], "caution": "Some of these results are doubtful; see the notes after them.", "structure": {"cell": {"a": 3.17, "c": 19.293}, "sites": [["W", "2g", 0, 0, 0.3231], ["Mo", "1c", "1/3", "2/3", 0], ["S", "2g", 0, 0, 0.0807], ["S", "2h", "1/3", "2/3", 0.2421], ["S", "2h", "1/3", "2/3", 0.404]], "relaxed_in": "r²SCAN+rVV10", "before_relaxation": {"source": "a calculated one from the Alexandria database", "space_group": "P-6m2", "cell": {"a": 3.19, "c": 24.083}, "sites": [["W", "2g", 0, 0, 0.2918], ["Mo", "1c", "1/3", "2/3", 0], ["S", "2g", 0, 0, 0.065], ["S", "2h", "1/3", "2/3", 0.2265], ["S", "2h", "1/3", "2/3", 0.3571]]}}, "values": {"formation_energy_eV_per_atom": -0.933, "energy_above_hull_meV_per_atom": 8, "cohesive_energy_eV_per_atom": 5.52, "band_gap_eV": 1.05, "gap_is_direct": false, "least_direct_gap_eV": 1.58, "density_g_per_cm3": 6.49, "volume_Å3_per_atom": 18.66, "magnetic_order": "none", "formation_energy_with_spin_orbit_eV_per_atom": -0.916, "band_gap_with_spin_orbit_eV": 1.03, "least_direct_gap_with_spin_orbit_eV": 1.35, "dimensions_of_bonding": 2, "is_polar": false, "nearest_neighbours_Å": {"Mo–S": 2.4, "W–S": 2.41}, "neighbours": {"W": "6 S at 2.41 Å and 6 W at 3.17 Å [WS₆ trigonal prism]", "Mo": "6 S at 2.40 Å and 6 Mo at 3.17 Å [MoS₆ trigonal prism]", "S1": "3 Mo at 2.40 Å", "S2": "3 W at 2.41 Å", "S3": "3 W at 2.41 Å"}, "lowest_mixture_of_other_formulas": [{"formula": "WS2", "space_group": "P6_3/mmc", "share_of_atoms": 0.667, "formation_energy_eV_per_atom": -0.916, "structure_is_from": "the Materials Project"}, {"formula": "MoS2", "space_group": "P6_3/mmc", "share_of_atoms": 0.333, "formation_energy_eV_per_atom": -0.991, "structure_is_from": "the Materials Project"}], "energy_above_that_mixture_meV_per_atom": 8}, "notes_on_the_results": {"notes": ["In a separate calculation of its elastic constants at 0 K, a strain lowered the structure's energy, so it came out mechanically unstable. These values are for it undistorted.", "The crystal's relaxation moved far from the starting structure.", "The strongest bonds, judged by their lengths, form layers, and the shortest contact between those is S–S at 3.61 Å.", "No moments survive from a start with parallel spins.", "The band gap is indirect, from A to K. The least direct gap lies at H.", "At its size, the gap in r²SCAN+rVV10 is typically 20 to 40% too narrow, by our tests, and can be under half the real one."]}, "run_times": {"relaxation_and_ground_state": ["The learned potential PET-MAD, first guess at the structure, which DFT may not use (9 atoms): 15 s on 4 vCPUs (Intel Xeon).", "Our DFT code, r²SCAN+rVV10 single point, 2 runs (9 atoms): 6 s (36 k-points) and 8 s (49 k-points, spin-polarised) on 4 vCPUs (AMD EPYC).", "Our DFT code, r²SCAN+rVV10 relaxation, 2 runs (9 atoms): 13 s (98 k-points, 4 steps) and 16 s (49 k-points, 8 steps) on 4 vCPUs (AMD EPYC).", "Our DFT code, r²SCAN+rVV10 relaxation (9 atoms, 288 k-points, 2 steps): 8 s on 16 vCPUs (AMD EPYC).", "Our DFT code, r²SCAN+rVV10 single point with band energies, 2 runs (9 atoms, 98 k-points): 10 s (bands at 15 k-points) and 22 s (bands at 67 k-points) on 4 vCPUs (AMD EPYC).", "Our DFT code, r²SCAN+rVV10+SOC single point with band energies (9 atoms, 36 k-points, bands at 11 k-points): 15 s on 4 vCPUs (AMD EPYC).", "Together these used 9.1 vCPU-minutes."]}}